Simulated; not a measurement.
{"title": "Ga (adatom) + Si (top layer) → Ga (top layer) + Si (adatom), on Si(001)-2×1, strained by +3.0% in its plane, with its path", "sort": "an adatom's exchange into the top layer", "process": "epitaxy on Si from the vapour, or its doping, pretreatment or contamination", "equation": "Ga (adatom) + Si (top layer) → Ga (top layer) + Si (adatom)", "surface": "Si(001)-2×1, strained by +3.0% in its plane: rows of dimers, eight to a cell. It is clean. Before the step it holds one adatom, in the lowest place that was found outside the top layer. The displaced atom ends wherever the lowest path that was found leaves it, which needn't be its own lowest place.", "series": [{"series": "an adatom's exchange into the top layer, as the dopant changes (crystal: Si; face: (001)-2×1; cover: none; strain: strained by +3.0% in its plane)", "what_changes": "the dopant", "here": "Ga"}, {"series": "an adatom's exchange into the top layer, as the strain changes (dopant: Ga; crystal: Si; face: (001)-2×1; cover: none)", "what_changes": "the strain", "here": "strained by +3.0% in its plane"}], "method": {"slab": "The slab has 7 atomic layers, and was built, before its strain, at the bulk's r²SCAN+rVV10 lattice constants. Its lowest two layers are held, as is the underside's ending of H. The top's reconstruction and cover were chosen, and weren't tested against others. For this record DFT relaxed all but the 64 held atoms of the slab's 145 (GaSi₁₁₂H₃₂), in a periodic cell of 15.84 by 15.84 Å at 90° (2.51 nm²) that is 22.5 Å high.", "dft": "Plane-wave PAW DFT in our DFT code, with a cutoff of 510 eV (around which the plane waves fade out), the single k-point (0.25, 0.25), Gaussian smearing of 0.02 eV and a dipole correction. Structures were converged on r²SCAN+rVV10's own forces, to 0.03 eV/Å unless a doubt says otherwise, by our optimiser, in which a learned potential only chooses the next point. Each energy is then a single point with a search for lower electronic states, magnetic ones included. The values in HSE06-D3(BJ), rev-vdW-DF2 and RPBE are such single points on r²SCAN+rVV10's structures, and not those methods' own minima or saddles. RPBE has no dispersion term, so can put a state that dispersion binds, as it does a large adsorbed molecule, far too high.", "search": "Paths were searched with the potential PET-MAD (PET-MAD-S 1.6, learned from r²SCAN without spin), with D3(BJ) added. It relaxed 30 chains of images to 5 given ends, and found 29 paths, repeats included. 2 of the lowest paths were then tried in DFT. The record gives one that runs downhill from the gas if there is one, and otherwise the lowest, preferring those without side reactions. Each saddle has a negative curvature in DFT, and was followed down on both sides. A lower path, or another reaction altogether, may exist.", "zero_point_terms": "They are harmonic, from the vibrations of 6 atoms at and around the reacting bonds, with all the others held. Each is for r²SCAN+rVV10's own states, and needn't suit a method whose value is between others. "}, "known_errors": ["This sort of step hasn't been checked against measurements. Where 17 of our saddles' energies from the gas were set against experiments, mostly for small molecules on silicon and metals, r²SCAN+rVV10 was off by 0.38 eV on average (70% of their mean size), and too low in 16. On the same structures the error was 0.30 eV (55%) in rev-vdW-DF2, 0.28 eV (51%) in RPBE.", "In 94 random steps of this kind, a second search with two to four times the tries found a path more than 0.1 eV lower, or one with no barrier, in 6, where barriers averaged 1.0 eV. Six slower ones hadn't ended, and neither search can find a mechanism that wasn't among its routes.", "On our structures, mostly of non-metals, VASP's single points repeated 133 of r²SCAN+rVV10's barriers to 0.008 eV on average (1% of their mean size), and 159 reaction energies to 0.012 eV (1%). A finer k-mesh moved such values by under 0.01 eV on average (under 1%), and by 0.17 eV at most.", "Energies are electronic ones, extrapolated to no smearing, with no zero-point, thermal or entropy terms and no spin–orbit coupling. They hold for this slab and coverage, and the slab's size wasn't varied for this case."], "doubts": ["Some of these results are doubtful; see the notes after them."], "reacting_bonds": {"site_and_mechanism": "the Ga adatom takes a top Si atom's place, and pushes it out onto the surface"}, "outcome": "One saddle was found on the path.", "values": [{"quantity": "barrier", "definition": "The energy of the saddle less that of the surface before the step.", "eV": {"r²SCAN+rVV10": 1.48, "HSE06-D3(BJ)": 1.5, "rev-vdW-DF2": 1.47, "RPBE": 1.51}, "agreement": "The slab's 3 methods with dispersion span 0.03 eV, or 2% of r²SCAN+rVV10's value.", "zero_point_term_to_add_eV": {"r²SCAN+rVV10": -0.01}}, {"quantity": "reverse barrier", "definition": "The energy of the saddle less that of the path's end.", "eV": {"r²SCAN+rVV10": 1.54, "HSE06-D3(BJ)": 1.47, "rev-vdW-DF2": 1.2, "RPBE": 1.2}, "agreement": "The slab's 3 methods with dispersion span 0.34 eV, or 22% of r²SCAN+rVV10's value.", "zero_point_term_to_add_eV": {"r²SCAN+rVV10": -0.02}}, {"quantity": "reaction energy", "definition": "The energy of the path's end less that of the surface before the step. It's negative where the step releases energy. The product is the minimum in which this path ends, and may not be the lowest.", "eV": {"r²SCAN+rVV10": -0.05, "HSE06-D3(BJ)": 0.03, "rev-vdW-DF2": 0.27, "RPBE": 0.31}, "agreement": "The slab's 3 methods with dispersion disagree on the sign, and span 0.32 eV. RPBE, without dispersion, has the opposite sign to r²SCAN+rVV10.", "zero_point_term_to_add_eV": {"r²SCAN+rVV10": 0.01}}], "rate_constants": {"about": "log₁₀ of rates in s⁻¹ over one saddle at one site, by harmonic transition-state theory. Each takes its method's energies, and r²SCAN+rVV10's quantum vibrations of the atoms that the zero-point terms cover, with those under 50 cm⁻¹ raised to that. The spread is that of the methods with dispersion. It isn't the whole error, since tunnelling, other paths, anharmonic motion and the other atoms' entropy are left out. None is given where a barrier is too low for the theory, or from a molecule that the method binds by under 3kT. They haven't been checked against measurements, and aren't rates of growth or etching.", "tables": [{"of": "From the surface before the step over the saddle.", "rates": [{"celsius": 400, "log10_per_second": {"r²SCAN+rVV10": 1.5, "HSE06-D3(BJ)": 1.4, "rev-vdW-DF2": 1.6, "RPBE": 1.3}, "spread_in_decades": 0.2}, {"celsius": 600, "log10_per_second": {"r²SCAN+rVV10": 4.0, "HSE06-D3(BJ)": 3.9, "rev-vdW-DF2": 4.1, "RPBE": 3.9}, "spread_in_decades": 0.2}, {"celsius": 800, "log10_per_second": {"r²SCAN+rVV10": 5.6, "HSE06-D3(BJ)": 5.5, "rev-vdW-DF2": 5.7, "RPBE": 5.5}, "spread_in_decades": 0.2}, {"celsius": 1000, "log10_per_second": {"r²SCAN+rVV10": 6.7, "HSE06-D3(BJ)": 6.7, "rev-vdW-DF2": 6.8, "RPBE": 6.6}, "spread_in_decades": 0.1}]}, {"of": "Backwards from the path's end over the saddle. ", "rates": [{"celsius": 400, "log10_per_second": {"r²SCAN+rVV10": 1.6, "HSE06-D3(BJ)": 2.1, "rev-vdW-DF2": 4.2, "RPBE": 4.1}, "spread_in_decades": 2.6}, {"celsius": 600, "log10_per_second": {"r²SCAN+rVV10": 4.2, "HSE06-D3(BJ)": 4.6, "rev-vdW-DF2": 6.2, "RPBE": 6.2}, "spread_in_decades": 2.0}, {"celsius": 800, "log10_per_second": {"r²SCAN+rVV10": 5.9, "HSE06-D3(BJ)": 6.2, "rev-vdW-DF2": 7.5, "RPBE": 7.5}, "spread_in_decades": 1.6}, {"celsius": 1000, "log10_per_second": {"r²SCAN+rVV10": 7.0, "HSE06-D3(BJ)": 7.3, "rev-vdW-DF2": 8.4, "RPBE": 8.4}, "spread_in_decades": 1.4}]}]}, "notes": ["Where two minima follow each other on the path, the saddle between them wasn't located. They can differ in conformation or in bonding.", "HSE06-D3(BJ)'s values are less sure, since the program warned of the surface before the step, the saddle and the path's end (dispersion reference change).", "rev-vdW-DF2's values are less sure, since the program warned of the path's end (changed order, unconfirmed state)."], "states": {"about": "All of these are r²SCAN+rVV10's, unless a key names another method. An atom's number is its place in the cell, and a bonded neighbour is any atom within about 1.3 times the sum of the covalent radii, which at a saddle can be a mere contact. Energies count from the surface before the step, with any arriving gas far away. An imaginary wavenumber is from DFT's curvature along a direction that the optimiser's model gave, so its size is a lower limit. Bader's charges are left out where their basins were doubtful, and on a slab with covalent bonds between like atoms, where their signs can mislead. Löwdin's are on another scale, and are too positive by the electrons that their orbitals miss, as their mean shows. Atoms' moments are Hirshfeld's. A slab's gap and edges are those of the whole thin slab at its k-points, surface states and underside included, so they aren't the material's own. Those points omit Γ, so they can overstate even the slab's gap, and serve only to compare states. The dipole is the whole cell's, and is positive where its positive end is on top.", "in_order": [{"state": "the surface before the step", "is": "a minimum", "energy_eV": 0.0, "bonded_neighbours_Å": {"Si8": "Si24 2.39, Si20 2.40, Si7 2.44, Ga145 2.50", "Ga145": "Si8 2.50, Si12 2.51, Si24 2.81"}, "loewdin_charges_e": {"Si8": 0.09, "Ga145": 0.18, "mean of all atoms": 0.04}, "moments_muB": {"cell": 1.0, "Si11": 0.54, "Si5": 0.43, "Si16": 0.42, "Si15": -0.39}, "gap_eV": {"r²SCAN+rVV10": 0.41, "HSE06-D3(BJ)": 0.65}, "band_edges_from_the_vacuum_eV": {"r²SCAN+rVV10": {"highest_filled": -4.97, "lowest_empty": -4.57}, "HSE06-D3(BJ)": {"highest_filled": -5.05, "lowest_empty": -4.4}}, "dipole_e_Å": -0.07}, {"state": "the path's start", "is": "a minimum", "energy_eV": 0.0}, {"state": "intermediate 1", "is": "a minimum", "energy_eV": 0.07}, {"state": "the saddle", "is": "a saddle", "energy_eV": 1.48, "imaginary_wavenumber_per_cm": 47, "bonded_neighbours_Å": {"Si8": "Ga145 2.33, Si7 2.36, Si20 2.50", "Ga145": "Si24 2.30, Si8 2.33, Si12 2.71"}, "loewdin_charges_e": {"Si8": -0.04, "Ga145": 0.14, "mean of all atoms": 0.04}, "moments_muB": {"cell": 1.0, "Si11": 0.51, "Si5": 0.42, "Si16": 0.4, "Si15": -0.37}, "gap_eV": {"r²SCAN+rVV10": 0.34, "HSE06-D3(BJ)": 0.6}, "dipole_e_Å": -0.2, "other_bonds_since_the_reactants": "Si8–Si24 parted"}, {"state": "intermediate 2", "is": "a minimum", "energy_eV": 0.78, "other_bonds_since_the_reactants": "Si7–Ga145 and Si20–Ga145 formed, and Si8–Si20, Si8–Si24 and Si12–Ga145 parted"}, {"state": "the path's end", "is": "a minimum", "energy_eV": -0.05, "bonded_neighbours_Å": {"Si8": "Si3 2.37, Si7 2.39, Si19 2.43", "Ga145": "Si20 2.37, Si24 2.38, Si7 2.42"}, "loewdin_charges_e": {"Si8": 0.01, "Ga145": 0.07, "mean of all atoms": 0.04}, "moments_muB": {"cell": -1.0, "Si4": -0.54, "Si5": 0.43, "Si15": -0.43, "Si11": 0.42}, "gap_eV": {"r²SCAN+rVV10": 0.41, "HSE06-D3(BJ)": 0.65}, "dipole_e_Å": -0.07, "other_bonds_since_the_reactants": "Si3–Si8, Si7–Ga145, Si8–Si19 and Si20–Ga145 formed, and Si8–Si20, Si8–Si24, Si8–Ga145 and Si12–Ga145 parted"}]}, "structures": {"about": "Positions in Å of the reacting groups and the atoms that hold them, with the vacuum along +z. The slab is periodic in its plane, so two bonded atoms may be printed a cell apart. The minima and saddles are r²SCAN+rVV10's.", "the path's start": "Si3 8.94 0.07 14.32; Si7 8.56 4.02 15.08; Si8 10.95 4.01 14.59; Si12 11.07 7.83 14.69; Si19 8.05 2.14 13.66; Si20 11.75 1.95 13.65; Si24 11.72 5.93 13.39; Ga145 11.48 5.86 16.19", "the saddle": "Si3 8.55 -0.03 14.93; Si7 8.75 3.83 14.53; Si8 10.62 3.11 15.77; Si12 11.21 7.88 14.96; Si19 7.97 1.85 13.57; Si20 11.63 2.05 13.75; Si24 11.89 6.36 13.22; Ga145 11.50 5.18 15.15", "the path's end": "Si3 8.75 0.18 14.80; Si7 8.61 3.77 14.87; Si8 7.38 1.90 15.71; Si12 11.03 7.94 14.64; Si19 7.97 1.99 13.35; Si20 11.87 1.89 13.57; Si24 11.82 5.98 13.64; Ga145 11.00 3.91 14.47"}, "notes_on_the_results": {"doubts": ["In at least one state a bare dimer is flat, with opposed spins, where the clean face's are buckled. "]}, "run_times": ["relaxations with the learned potential PET-MAD and D3(BJ), 5 runs (145 atoms): 55 to 216 s each on 8 vCPUs (AMD EPYC, Intel Xeon).", "r²SCAN+rVV10 relaxation in our DFT code, with the learned potential PET-MAD choosing the steps, 6 runs (145 atoms): 427 to 2,540 s each on 16 vCPUs (AMD EPYC, Intel Xeon).", "r²SCAN+rVV10 single point in our DFT code, with a search for lower electronic states, 11 runs (145 atoms): 292 to 774 s each on 16 vCPUs (AMD EPYC, Intel Xeon).", "search for the step's paths with the learned potential PET-MAD and D3(BJ) (145 atoms): 9,527 s on 16 vCPUs (AMD EPYC).", "r²SCAN+rVV10 search for saddles and their ends in our DFT code, with the learned potential PET-MAD choosing the steps (145 atoms): 33,151 s on 16 vCPUs (AMD EPYC).", "rev-vdW-DF2 single point in our DFT code, with a search for lower electronic states (145 atoms): 384 s on 16 vCPUs (Intel Xeon).", "RPBE single point in our DFT code, with a search for lower electronic states (145 atoms): 325 s on 16 vCPUs (AMD EPYC).", "HSE06-D3(BJ) single point in our DFT code, with a search for lower electronic states (145 atoms): 21 s on one H200.", "rev-vdW-DF2 single points on 2 structures in our DFT code, with a search for lower electronic states (145 atoms): 1,318 s on 16 vCPUs (AMD EPYC).", "RPBE single points on 2 structures in our DFT code, with a search for lower electronic states (145 atoms): 555 s on 16 vCPUs (AMD EPYC).", "HSE06-D3(BJ) single points on 2 structures in our DFT code, with a search for lower electronic states (145 atoms): 50 s on one H100.", "r²SCAN+rVV10 force constants by finite differences in our DFT code, 3 runs (145 atoms): 895 to 1,820 s each on 16 vCPUs (AMD EPYC)."]}